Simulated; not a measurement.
{"formula": "KTl2PrI6", "space_group": "R3", "property": "effective masses", "method": {"name": "r²SCAN+rVV10 without spin–orbit coupling or phonons, as the bare bands' conductivity masses, averaged over each edge's carriers at 300 K", "program": "Our DFT code and BoltzTraP2 26.3.1"}, "notes": ["A carrier's mass is the harmonic mean over directions.", "The distance to the next band is the least at one k-point, among the states within 0.1 eV of the edge.", "Spin–orbit coupling on its heavy atoms can change the masses markedly.", "Real 4f levels, which are left out, can lie within the gap, and then take the place of a band edge.", "Coordinates of k are in the reciprocal axes of the conventional cell.", "The remaining notes are on the crystal's structure and ground state.", "Pr is calculated as trivalent, with its 4f electrons held in the core, so their moment and levels are left out. Its PAW file is pslibrary's, regenerated with an added f projector that was set by agreement with VASP.", "The gap in r²SCAN+rVV10 is usually too narrow, but the 4f levels that are left out, above all Pr's and Tb's, can really lie inside a wide gap, and make the real one narrower still.", "With spin–orbit coupling a gap in r²SCAN+rVV10 is usually too narrow, so it needn't be nearer the real one than the gap without.", "The ground state's values with spin–orbit coupling are our DFT code's without it, plus the changes that VASP finds in r²SCAN, since our DFT code can't add it with our PAW files that hold 4f electrons in the core."], "caution": "Some of these results are doubtful; see the notes after them.", "values": {"electron_mass_mₑ": 3.2, "electron_masses_by_direction_mₑ": {"in the ab plane": 4.4, "along c": 2.1}, "electron_density_of_states_mass_mₑ": 5.4, "effective_density_of_conduction_states_at_300_K_per_cm3": 3.2e+20, "conduction_bottom_at": "zone-boundary point k = (0.5, 0, 0.5)", "distance_to_the_next_conduction_band_eV": 0.0, "hole_mass_mₑ": 1.3, "hole_masses_by_direction_mₑ": {"in the ab plane": 1.1, "along c": 2.2}, "hole_density_of_states_mass_mₑ": 1.2, "effective_density_of_valence_states_at_300_K_per_cm3": 3.4e+19, "valence_top_at": "Γ", "distance_to_the_next_valence_band_eV": 0.21}, "structure": {"cell": {"a": 8.661, "c": 21.521}, "sites": [["K", "3a", 0, 0, 0], ["Tl", "3a", 0, 0, 0.2031], ["Tl", "3a", 0, 0, 0.7194], ["Pr", "3a", 0, 0, 0.5124], ["I", "9b", -0.0002, 0.7148, 0.6038], ["I", "9b", 0.0555, 0.3415, 0.1007]], "relaxed_in": "r²SCAN+rVV10", "starting_structure": "a calculated one from the Alexandria database"}, "ground_state": {"method": "r²SCAN+rVV10", "program": "our DFT code", "energy_above_hull_meV_per_atom": 69, "magnetic_order_without_4f_moments": "none"}, "notes_on_the_results": {"notes": ["The remaining notes are on the crystal's structure and ground state.", "The ground state's band edges weren't searched for again with spin–orbit coupling, so its gap with that may be too wide."], "on_the_method": {"known_error": "We have no test on bands as narrow as its electrons', whose masses depend strongly on the functional, and whose real carriers often hop as small polarons."}}, "run_times": {"this_property": ["Our DFT code, r²SCAN+rVV10 single point with band energies (10 atoms, 3×3×3 k-mesh, bands at 23 k-points): 34 s on 4 vCPUs (Intel Xeon).", "Our DFT code, r²SCAN+rVV10 single point with band energies, 4 runs (10 atoms, 3×3×3 k-mesh): from 21 s (bands at 147 k-points) to 88 s (bands at 320 k-points) on 16 vCPUs (Intel Xeon), summing to 3.1 min.", "BoltzTraP2, band interpolation and Boltzmann transport (10 atoms, 5 bands, 318 irreducible k-points): 4 s on 4 vCPUs (Intel Xeon).", "Together these used 52 vCPU-minutes."]}}